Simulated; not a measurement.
{"formula": "Fe3Rh3Si2", "space_group": "R3m", "property": "Bader charges", "method": {"name": "r²SCAN, with Bader's analysis of the density", "program": "our DFT code", "known_error": "In our tests on over 100 crystals, our DFT code's and VASP's mean charges of an element differed by 0.01 e in the median, and by about 0.3 e at most, in perchlorates, where our DFT code's match a calculation with all the electrons."}, "notes": ["Sites are numbered by element in the order of the structure's list, and are given only where an element's atoms differ by 0.05 e or more.", "A Bader charge is not an oxidation state: in a salt it's usually smaller, and in an alloy it also counts how the atoms share the space.", "Our own script averages the atoms' charges, and gives any maximum of the density on a bond between two like atoms of a non-metal or metalloid to those atoms.", "Electrons between the atoms, as in an electride, count as an atom's unless the density has a maximum there.", "The remaining notes are on the crystal's structure and ground state.", "r²SCAN puts the magnetic metals Cr, Fe and Co too low in energy beside many of their compounds, so one that has been made can seem unstable, most of all where that element is among its competing phases.", "r²SCAN can give a metal moments that are too large, or that the real one lacks, and can choose the wrong order."], "structure": {"cell": {"a": 4.136, "c": 20.348}, "sites": [["Fe", "3a", 0, 0, 0], ["Fe", "3a", 0, 0, 0.1203], ["Fe", "3a", 0, 0, 0.4922], ["Rh", "3a", 0, 0, 0.3684], ["Rh", "3a", 0, 0, 0.62], ["Rh", "3a", 0, 0, 0.8725], ["Si", "3a", 0, 0, 0.2427], ["Si", "3a", 0, 0, 0.7486]], "relaxed_in": "r²SCAN", "starting_structure": "a guess, made by putting other elements into another crystal's structure, and relaxing or resizing it with learned potentials"}, "values": {"mean_charges_e": {"Fe": 0.48, "Rh": -0.74, "Si": 0.39}, "charges_of_unlike_sites_e": {"Fe1": 0.71, "Fe2": 0.12, "Fe3": 0.61, "Rh1": -0.76, "Rh2": -0.64, "Rh3": -0.81, "Si1": 0.54, "Si2": 0.24}, "mean_basin_volumes_Å3": {"Fe": 10.2, "Rh": 15.6, "Si": 11.6}}, "ground_state": {"method": "r²SCAN", "program": "our DFT code", "energy_above_hull_meV_per_atom": 52, "magnetic_order": "ferromagnetic"}, "run_times": {"this_property": ["Our DFT code, r²SCAN single point with Bader charges (8 atoms, 864 k-points, spin-polarised): 3.1 min on 4 vCPUs (Intel Xeon)."]}}